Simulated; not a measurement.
{"formula": "ZnCr2Te4", "space_group": "Fd-3m", "property": "dielectric response", "method": {"name": "PBEsol+U (U = 2.8 eV on Cr) perturbation theory, at 0 K", "program": "dft", "known_error": "In our tests of PBEsol on magnetic insulators, nearly all with a U, the electronic permittivity was typically 17% above the measured one (17 crystals, whose mean errors ran from 5 to 40%), and the static one typically 15% off, mostly too high, and at worst by about 43% (19, many measured at room temperature)."}, "notes": ["HSE06, or a U, can also open a gap in a crystal that is really a metal, and an insulator's response then doesn't apply to it.", "The remaining notes are on the crystal's structure and ground state.", "r²SCAN+rVV10 can give a metal moments that are too large, or that the real one lacks, and can choose the wrong order."], "caution": "The crystal's structure or ground state is in some doubt; see the notes after the results.", "values": {"static_permittivity": null, "electronic_permittivity": null, "ionic_permittivity": null, "refractive_index": null, "principal_refractive_indices": null, "birefringence": null, "reflectance_below_the_gap": null, "electronic_polarisability_Å3_per_formula_unit": null, "static_permittivity_tensor": null, "electronic_permittivity_tensor": null, "born_charges_e": null, "infrared_active_frequencies_cm-1": null, "permittivity_that_each_adds": null, "other_optical_frequencies_cm-1": null, "highest_polar_longitudinal_frequency_cm-1": null}, "structure": {"origin_choice": 2, "cell": {"a": 11.343}, "sites": [["Zn", "8a", 0.125, 0.125, 0.125], ["Cr", "16d", 0.5, 0.5, 0.5], ["Te", "32e", 0.2592, 0.2592, 0.2592]], "relaxed_in": "r²SCAN+rVV10", "starting_structure": "a calculated one, made by putting other elements into a structure from the Materials Project or the Crystallography Open Database and relaxing it with the learned potential PET-OMat"}, "ground_state": {"method": "r²SCAN+rVV10", "program": "dft", "energy_above_hull_meV_per_atom": 0, "magnetic_order": "ferromagnetic"}, "notes_on_the_results": {"notes": ["No permittivity is given. In r²SCAN+rVV10 the gap is under 0.3 eV, so the crystal was relaxed again in PBEsol+U, with a U of 2.8 eV on Cr. These results are for that crystal, and the structure that is given is the one from which it began. The new cell is 0.3% larger. In PBEsol+U the crystal has no gap, so it screens a steady field completely.", "The crystal has no gap in r²SCAN+rVV10, and a separate run found one of 0.24 eV in HSE06. Spin–orbit coupling, which is left out, may narrow or close this gap. In our tests on 257 tellurides, it took 0.2 eV off the gap in the median, and up to 0.6.", "The remaining notes are on the crystal's structure and ground state.", "The ground state's bands, in r²SCAN+rVV10, touch or overlap only slightly, and that functional can close a real gap."]}, "run_times": {"this_property": ["r²SCAN+U+rVV10 single point, 12 runs (14 atoms, spin-polarised): from 9 s (16 k-points, light settings) to 29 s (3×3×3 k-mesh) on 4 vCPUs (AMD EPYC), summing to 3.6 min.", "r²SCAN+U+rVV10 single point (14 atoms, 6×6×6 k-mesh, spin-polarised): 15 s on 16 vCPUs (AMD EPYC).", "r²SCAN+U+rVV10 search for the lowest filling of the orbitals, 2 runs (14 atoms, 2×2×2 k-mesh, spin-polarised, light settings): 21 to 42 s each on 4 vCPUs (AMD EPYC).", "r²SCAN+U+rVV10 relaxation (14 atoms, 5×5×5 k-mesh, spin-polarised, 4 steps): 15 s on 16 vCPUs (AMD EPYC).", "PBEsol+U single point, 13 runs (14 atoms, spin-polarised): from 8 s (16 k-points, light settings) to 24 s (6×6×6 k-mesh) on 4 vCPUs (AMD EPYC), summing to 3.2 min.", "PBEsol+U search for the lowest filling of the orbitals, 2 runs (14 atoms, 2×2×2 k-mesh, spin-polarised, light settings): 9 s to 2.8 min each on 4 vCPUs (AMD EPYC).", "PBEsol+U relaxation (14 atoms, 5×5×5 k-mesh, spin-polarised, 4 steps): 13 s on 16 vCPUs (AMD EPYC).", "PBEsol+U single point with band energies (14 atoms, 6×6×6 k-mesh, bands at 29 k-points, spin-polarised): 15 s on 16 vCPUs (AMD EPYC).", "PBEsol+U single point with band energies, 2 runs (14 atoms, 6×6×6 k-mesh, bands at 2 k-points, spin-polarised): 24 to 25 s each on 4 vCPUs (AMD EPYC).", "Together these used 62 vCPU-minutes."]}}